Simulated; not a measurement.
{"formula": "Fe2CoGe", "space_group": "F-43m", "property": "core-level shift in X-ray photoemission", "of": {"line": "Co 2p", "reference": "CoTe₂, in space group 164"}, "method": {"name": "r²SCAN without spin–orbit coupling, with a core electron lifted to the Fermi level on one atom in a supercell of 32 atoms, and the valence electrons relaxed (ΔSCF). Our own script subtracts the reference crystal's result", "program": "VASP 6.6.1", "known_error": "Our only tests on magnets were ten lines of Fe, Co, Ni, NiO, Co₃Sn₂S₂, CuBi₂O₄ and VN (to which r²SCAN gives moments), of which divalent Cu's lay 1.5 eV below the measured one, and the others from 0.7 below to 0.4 above, while in ionic oxides without moments most lines were about 1 eV too high."}, "notes": ["A positive shift is a higher binding energy than the reference's. The initial-state part is from the level's depth in the ground state, and the screening part is positive where the hole is screened less well than in the reference. Satellites, vibrations and surfaces are left out.", "The level's depth is from the crystal's own cell, and the screening part from two runs of the supercell with the same settings, with the hole and without. There the hole's atom is a species of its own, and the others may have softer PAW files.", "The reference was calculated at its structure as relaxed in r²SCAN+rVV10.", "The remaining notes are on the crystal's structure and ground state.", "r²SCAN puts the magnetic metals Cr, Fe and Co too low in energy beside many of their compounds, so one that has been made can seem unstable, most of all where that element is among its competing phases.", "r²SCAN can give a metal moments that are too large, or that the real one lacks, and can choose the wrong order."], "caution": "Some of these results are doubtful; see the notes after them.", "structure": {"cell": {"a": 5.692}, "sites": [["Fe", "4a", 0, 0, 0], ["Fe", "4c", 0.25, 0.25, 0.25], ["Co", "4b", 0.5, 0.5, 0.5], ["Ge", "4d", 0.75, 0.75, 0.75]], "relaxed_in": "r²SCAN", "starting_structure": "a calculated one from the Materials Cloud three-dimensional crystals database, as copied in the data set Massive Atomic Diversity"}, "values": {"binding_energy_from_the_fermi_level_eV": 778.17, "binding_energy_shift_eV": 0.11, "initial_state_part_eV": 0.41, "screening_part_eV": -0.3, "counted_from": "the Fermi level", "reference_counted_from": "the Fermi level"}, "ground_state": {"method": "r²SCAN", "program": "our DFT code", "energy_above_hull_meV_per_atom": 47, "magnetic_order": "ferromagnetic"}, "notes_on_the_results": {"notes": ["The spins were started in the crystal's ferromagnetic order. The reference, CoTe₂, is calculated with no moments allowed, so any shift includes what the moments themselves do. The calculated moment on Co, if it is real, would split the line into a multiplet. That is left out, since the level is averaged over both spins, so a spectrum's tallest peak may lie elsewhere. The hole changes its atom's valence moment from 1.4 to 0.5 μB. A real line then has satellites, and this is the energy of its best screened part."]}, "run_times": {"this_property": ["VASP, r²SCAN ground state with its core levels, 2 runs: 1.8 min (4 atoms, 17×17×17 k-mesh, spin-polarised) and 1.9 min (3 atoms, 3,600 k-points) on 16 vCPUs.", "VASP, r²SCAN ΔSCF core-level binding energy from a ground state and a core-hole run, 2 runs: 9.3 min (32 atoms, 4×4×4 k-mesh, spin-polarised) and 18 min (54 atoms, 25 k-points) on 16 vCPUs.", "Together these used 8.3 vCPU-hours.", "Its runs, timed or not, include those on its reference."]}}